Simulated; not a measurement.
{"formula": "TaNbO4", "space_group": "I4_1md", "property": "relaxed structure and formation energy", "method": {"name": "r²SCAN", "program": "dft", "known_error": "On oxides and halides in our tests, it missed measured formation enthalpies by 0.07 eV per atom and volumes by 1% on average. Its competing phases and elements may have used any of our builds. Put on one zero, their energies agreed within 0.13 meV per atom in nine of ten, but about one magnetic run in fifty ended in another state."}, "notes": ["A learned potential took the relaxation's first steps, and DFT finished it. No distortion of lower symmetry was looked for, except any that an order of spins or orbitals brings, so the crystal may be unstable against one.", "The values with spin–orbit coupling rest on a further run, with no atom moved. All the others leave it out.", "The hull is built from a list of measured and predicted phases of these elements, in the same method. Most of those were relaxed by a learned potential and then loosely by DFT, which in a few left the potential's cell as it was.", "In our tests the cohesive energies of 22 transition metals missed by 0.4 eV per atom on average, and a compound carries its elements' errors in proportion.", "A label such as O1 counts that element's sites, in the structure's order.", "The formation energy is relative to bcc Ta, bcc Nb and O₂ molecules."], "caution": "Some of these results are doubtful; see the notes after them.", "structure": {"cell": {"a": 6.912, "c": 5.933}, "sites": [["Ta", "4a", 0, 0, 0], ["Nb", "4a", 0, 0, 0.4636], ["O", "8b", 0, 0.2107, 0.7367], ["O", "8b", 0, 0.2198, 0.2127]], "relaxed_in": "r²SCAN", "before_relaxation": {"source": "a guess, made by putting other elements into another crystal's structure, and relaxing or resizing it with learned potentials", "space_group": "I4_1md", "cell": {"a": 6.949, "c": 5.869}, "sites": [["Ta", "4a", 0, 0, 0], ["Nb", "4a", 0, 0, 0.4692], ["O", "8b", 0, 0.2066, 0.7311], ["O", "8b", 0, 0.2199, 0.217]]}}, "values": {"formation_energy_eV_per_atom": -2.799, "energy_above_hull_meV_per_atom": 81, "cohesive_energy_eV_per_atom": 7.09, "band_gap_eV": 0.37, "gap_is_direct": false, "least_direct_gap_eV": 0.59, "density_g_per_cm3": 7.92, "volume_Å3_per_atom": 11.81, "magnetic_order": "none", "formation_energy_with_spin_orbit_eV_per_atom": -2.797, "band_gap_with_spin_orbit_eV": 0.36, "least_direct_gap_with_spin_orbit_eV": 0.59, "dimensions_of_bonding": 3, "is_polar": true, "nearest_neighbours_Å": {"Ta–O": 1.95, "Nb–O": 2.0}, "neighbours": {"Ta": "6 O (2 at 1.95, 2 at 1.98 and 2 at 2.14 Å) and 1 Nb at 2.75 Å [TaO₆ octahedron, angles 85 to 101°]", "Nb": "6 O (2 at 2.00, 2 at 2.13 and 2 at 2.18 Å) and 1 Ta at 2.75 Å [NbO₆ octahedron, angles 84 to 93°]", "O1": "2 Nb at 2.00 and 2.18 Å and 1 Ta at 2.14 Å", "O2": "2 Ta at 1.95 and 1.98 Å and 1 Nb at 2.13 Å"}, "shortest_distances_of_other_pairs_Å": {"Ta–Ta": 3.76, "Nb–Nb": 3.76}, "lowest_mixture_of_other_formulas": [{"formula": "Ta2O5", "space_group": "C2/c", "share_of_atoms": 0.583, "formation_energy_eV_per_atom": -3.09, "structure_is_by_analogy": true}, {"formula": "Nb2O3", "space_group": "R-3", "share_of_atoms": 0.417, "formation_energy_eV_per_atom": -2.586, "structure_is_by_analogy": true}], "energy_above_that_mixture_meV_per_atom": 81}, "notes_on_the_results": {"notes": ["With a gap as narrow as this crystal's, r²SCAN can put the wrong valley lowest, as it does in Ge.", "Through its 6 O, Ta shares edges with 2 Nb, and corners with 4 Ta (Ta–O–Ta 147°) and 4 Nb. Through its 6 O, Nb shares edges with 2 Ta, and corners with 4 Ta and 4 Nb (Nb–O–Nb 128°).", "Another structure of this formula, one from OQMD in space group C2/m, lies 24 meV per atom below the crystal. That structure has a formation energy of −2.823 eV per atom and 13.5 Å³ per atom, and is listed with 12 atoms in its primitive cell. On its own mesh of k-points, that structure's gap is 0.3 eV in r²SCAN (a full calculation, which looks between those k-points, may find it up to 1 eV narrower, or closed).", "The relaxed crystal is itself among the listed phases, one built by analogy with a form of TaVO₄.", "No lower state came from starting with parallel or opposed spins.", "The band gap is indirect, from the zone-boundary point k = (0.5, 0, 0.5) to a point near k = (0.45, 0.26, 0). The least direct gap lies at the zone-boundary point k = (0.5, 0, 0.5). Here k is in the reciprocal axes of the conventional cell.", "In r²SCAN, a gap as narrow as this crystal's is often half the real one, or less."]}, "run_times": {"relaxation_and_ground_state": ["The learned potential PET-MAD, first guess at the structure, which DFT may not use (12 atoms): 16 s on 4 vCPUs (AMD EPYC).", "r²SCAN single point, 11 runs: from 7 s (12 atoms, 96 k-points, light settings) to 34 s (24 atoms, 48 k-points, spin-polarised, light settings) on 4 vCPUs (AMD EPYC), summing to 2.4 min.", "r²SCAN single point, 3 runs (24 atoms, spin-polarised, light settings): from 13 s to 15 s (both of those: 64 k-points) on 16 vCPUs (AMD EPYC), summing to 41 s.", "r²SCAN relaxation (12 atoms, 256 k-points, 7 steps): 14 s on 16 vCPUs (AMD EPYC).", "r²SCAN single point with band energies, 2 runs (12 atoms, 192 k-points): 11 s (bands at 15 k-points) and 20 s (bands at 84 k-points) on 4 vCPUs (AMD EPYC).", "r²SCAN+SOC single point with band energies (12 atoms, 5×5×5 k-mesh, bands at 10 k-points): 8 s on 16 vCPUs (AMD EPYC).", "Together these used 30 vCPU-minutes."]}}